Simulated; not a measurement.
{"formula": "Ba3SeF3", "space_group": "R-3", "property": "relaxed structure and formation energy", "method": {"name": "r²SCAN+rVV10", "program": "dft"}, "notes": ["A learned potential took the relaxation's first steps, and DFT finished it. No distortion of lower symmetry was looked for, except any that an order of spins or orbitals brings, so the crystal may be unstable against one.", "The hull is built from a list of measured and predicted phases of these elements, in the same method. Most of those were relaxed by a learned potential and then loosely by DFT, which in a few left the potential's cell as it was.", "The formation energy is relative to bcc Ba, trigonal Se and F₂ molecules.", "Our list of phases has no other structure of this formula, so none was compared."], "caution": "Some of these results are doubtful; see the notes after them.", "values": {"formation_energy_eV_per_atom": -3.334, "energy_above_hull_meV_per_atom": 65, "cohesive_energy_eV_per_atom": 5.05, "band_gap_eV": 0.46, "gap_is_direct": true, "least_direct_gap_eV": 0.46, "density_g_per_cm3": 4.72, "volume_Å3_per_atom": 27.51, "magnetic_order": "none", "dimensions_of_bonding": 3, "is_polar": false, "nearest_neighbours_Å": {"Ba–F": 2.64, "Ba–Se": 3.25}, "neighbours": {"Ba": "4 F (1 at 2.64, 2 at 2.71 and 1 at 2.74 Å) and 2 Se at 3.25 Å", "Se": "6 Ba at 3.25 Å", "F": "4 Ba (1 at 2.64, 2 at 2.71 and 1 at 2.74 Å)"}, "lowest_mixture_of_other_formulas": [{"formula": "BaF2", "space_group": "Fm-3m", "share_of_atoms": 0.643, "formation_energy_eV_per_atom": -4.222, "structure_is_from": "the Materials Project"}, {"formula": "BaSe", "space_group": "Fm-3m", "share_of_atoms": 0.286, "formation_energy_eV_per_atom": -2.395, "structure_is_from": "the Materials Project"}, {"formula": "Ba", "share_of_atoms": 0.071}], "energy_above_that_mixture_meV_per_atom": 65}, "structure": {"cell": {"a": 7.73, "c": 22.329}, "sites": [["Ba", "18f", 0.0003, 0.3293, 0.088], ["Se", "6c", 0, 0, 0.3333], ["F", "18f", 0.0019, 0.6678, 0.4604]], "relaxed_in": "r²SCAN+rVV10", "before_relaxation": {"source": "a calculated one from the Alexandria database", "space_group": "R-3", "cell": {"a": 7.857, "c": 22.645}, "sites": [["Ba", "18f", 0, 0.3299, 0.0874], ["Se", "6c", 0, 0, 0.3334], ["F", "18f", 0.0001, 0.6664, 0.4603]]}}, "notes_on_the_results": {"notes": ["With a gap as narrow as this crystal's, r²SCAN+rVV10 can put the wrong valley lowest, as it does in Ge.", "Through its 2 Se and 4 F, Ba shares edges with 8 Ba, and corners with 6 Ba (Ba–F/Se–Ba 92 to 179°).", "No moments survive from a start with parallel spins.", "The band gap is direct, at the zone-boundary point k = (0, 0.5, 1). Here k is in the reciprocal axes of the conventional cell.", "In r²SCAN+rVV10, a gap as narrow as this crystal's is often half the real one, or less."], "on_the_method": {"known_error": "On compounds with a large volume per atom in our tests, it missed measured formation enthalpies by 0.06 eV per atom and volumes by 1.7% on average. Its competing phases and elements may have used any of our builds. Put on one zero, their energies agreed within 0.13 meV per atom in nine of ten, but about one magnetic run in fifty ended in another state."}}, "run_times": {"relaxation_and_ground_state": ["The learned potential PET-MAD, first guess at the structure, which DFT may not use (14 atoms): 10 s on 4 vCPUs (Intel Xeon).", "r²SCAN+rVV10 single point (14 atoms, 25 k-points, spin-polarised): 14 s on 4 vCPUs (AMD EPYC).", "r²SCAN+rVV10 single point (14 atoms, 100 k-points): 5 s on 16 vCPUs (AMD EPYC).", "r²SCAN+rVV10 relaxation (14 atoms, 4×4×4 k-mesh, 5 steps): 10 s on 16 vCPUs (AMD EPYC).", "r²SCAN+rVV10 single point with band energies, 3 runs (14 atoms, 4×4×4 k-mesh): from 7 s (bands at 15 k-points) to 12 s (bands at 81 k-points) on 16 vCPUs (AMD EPYC), summing to 29 s.", "Together these used 13 vCPU-minutes."]}}